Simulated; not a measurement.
{"fragment": "HCO", "formula": "CHO", "covered_by": "(Cp)*, 2 in the cell, or 1.3 a nm²", "abbreviations": {"Cp": "cyclopentadienyl, C5H5"}, "face": "Ru(0001)", "about": "Part of a network of reactions for the thermal atomic layer deposition of Ru on itself. The slab was cut from the crystal at rev-vdW-DF2's lattice (a = 2.711, c = 4.276 Å), and is 6.4 Å thick, with its lowest 50% of atoms held. In rev-vdW-DF2's tests of this slab with Cl, CO and an adatom, a finer k-mesh than the energies' moved an energy of adsorption by up to 0.01 eV (0.5%), a wider cell (where the site was the same) by 0.01 eV (0.6%), and more held layers by 0.07 eV (3.3%), where the percentages are of those energies' mean size.", "method": "Plane-wave PAW DFT in our DFT code. rev-vdW-DF2 made the structures and vibrations, from starts that learned potentials proposed, and r²SCAN+rVV10, optB88-vdW and RPBE are single points on those structures. optB88-vdW is close kin to rev-vdW-DF2, so their agreement shows little. RPBE has no dispersion, so it binds large fragments too weakly, to the slab and to each other. A star marks what is adsorbed. Energies are electronic, with no zero-point energy unless they say so. PET-MAD ran with D3 dispersion. The slab is Ru100, with its lowest 50 atoms held, in a cell of 1.59 nm² by 22.5 Å, with a dipole correction. Its k-mesh is 2×2 shifted for structures and 3×3 shifted for energies, which are extrapolated from a Gaussian smearing of 0.2 eV. Each energy had a search for lower electronic states. rev-vdW-DF2's also tested for a magnet, and the other methods have spin only where it found one. In a bond or a structure the slab's atoms are marked (s) and the layer's (l), and z is from the slab's highest atom under the layer alone. Atoms count as bonded within 1.22 times the sum of their covalent radii plus 0.1 Å, and hollows of different stacking aren't told apart. Wavenumbers are with the slab held still, so by the reduced mass the stretch of a bond to one of its atoms is too low, by up to about half where that atom is much the lighter. The layer is held still too, so the stretch of a heavy atom's bond to one of its light atoms can be several times too low. The layer's copies are spectators, and whatever the equation names is added to them. Every structure has that same count, which stay whole on the slab but are arranged anew, and its energy is taken against the layer alone, as its own search arranged it, which needn't be the lowest way. What is added can squeeze the spectators into the rest of a small cell, which can cost more than on a wide face at this coverage. Only a metal atom that is added, bare or in a complex, may bond to spectators, and not if one of its ligands is their like. Any other bond to one counts as another species, and so as another step. Whether such a layer would form, or last at a process's temperature, isn't tested here.", "the_layer_alone_in_rev-vdW-DF2": {"copies_by_their_bonds": {"C to 1 Ru (×5)": 2}}, "known_errors": ["Against 9 binding energies of H, O and small molecules on Ru, Rh and Ir, derived from measurements, the mean absolute error was 0.33 eV (29% of the mean size) in rev-vdW-DF2, 0.49 (43%) in r²SCAN+rVV10, 0.33 (29%) in optB88-vdW and 0.29 (25%) in RPBE. In rev-vdW-DF2, all of them were too strong. RPBE's error is mostly that of NH₃ and two alkanes, which it binds too weakly or not at all. In rev-vdW-DF2, 7 differences between them of over 0.2 eV (0.61 on average) were 25% off, and 100% had the right sign. So rev-vdW-DF2 missed our pass mark (0.2 eV and 25%, with differences under 50% off and 85% right in sign). Trends between faces are barely tested. No measured case had a halogen, a precursor or a large ligand, or was on Mo or a compound.", "That check is of clean faces. Among spectators only two values were checked, water's binding among O on Ru and CO's barrier to burning among O on Rh (with 0.44 of a layer, against the measured 0.5), and the mean absolute error was 0.18 eV (20% of the mean size) in rev-vdW-DF2, 0.33 (37%) in r²SCAN+rVV10, 0.18 (21%) in optB88-vdW and 0.27 (30%) in RPBE. These are too few for a pass.", "A lower arrangement may exist. A fragment that is no step's reactant has seldom had such a start.", "Of 161 random states and tops on covered faces, a search twice as long from another seed found one lower by over 0.1 eV for 29 (18%), by 1.12 eV at most, and only a higher one for 25. It found one for 1 of the 2 that had none.", "In 14 random cases with no spin in the narrower cells, VASP's r²SCAN+rVV10 gave the saddles' heights over their two ends within 0.008 eV of this program's on average (1.0% of their mean size), and 0.04 eV at worst."], "search": "The learned potential PET-MAD relaxed 73 starts, and then 64 changes to the lowest. Some were set aside, as it broke up (4 starts); it bonded to a spectator (4 starts). Another learned potential relaxed the lowest again. DFT relaxed 4 of the proposed structures.", "reaction": "CH4(g) + H2O(g) → HCO* + 2.5 H2(g)", "its_energy_eV": {"covered": {"rev-vdW-DF2": 1.13, "r²SCAN+rVV10": 1.24, "optB88-vdW": 1.07, "RPBE": 1.84, "range": "0.77 eV, 58% of their mean size (0.17 eV without RPBE)", "signs": "agree"}, "clean": {"rev-vdW-DF2": 1.14, "r²SCAN+rVV10": 1.23, "optB88-vdW": 1.13, "RPBE": 1.88}}, "rise_from_the_clean_face_eV": {"rev-vdW-DF2": -0.01, "r²SCAN+rVV10": 0.01, "optB88-vdW": -0.06, "RPBE": -0.04, "range": "0.07 eV, of values near zero (0.07 eV without RPBE)", "signs": "too near zero to tell"}, "in_rev-vdW-DF2": {"bonded": "C to 1 Ru; O to 1 Ru", "bonded_on_the_clean_face": "C to 2 Ru; O to 2 Ru", "bonds_to_the_slab_Å": {"C1–Ru(s)": [1.98], "O3–Ru(s)": [2.15]}, "own_bonds_Å": {"C1–H2": 1.12, "C1–O3": 1.27}, "bader_charge_e": -0.48, "bader_charges_e": {"C1": 0.56, "H2": 0.04, "O3": -1.07}, "work_function_eV": {"the_layer_alone": 4.33, "with_it": 4.3}, "wavenumbers_cm-1": "81 193 218 359 527 745 1217 1322 2799", "to_the_nearest_spectators_Å": ["O3–H(l) 2.49", "C1–H(l) 3.06"], "structure_Å": "C1 0.00 0.00 1.82; H2 0.34 -0.50 2.76; O3 -0.67 1.07 1.99; Ru(s) 0.39 -0.73 0.02; Ru(s) -0.97 1.57 -0.07; H(l) -1.71 3.27 2.52; H(l) -1.59 -2.51 2.54"}, "notes": ["Some of the clean face's values are from a cell of another width."], "doubts": ["Some of these results are doubtful; see the notes after them."], "notes_on_the_results": {"doubts": ["In rev-vdW-DF2 3 of 4 starts of HCO* didn't stay as they were. The lowest of those became CO* + H*, 1.05 eV below the given state, which may be short-lived.", "In rev-vdW-DF2 2 of 5 starts of HCO* on the clean face didn't stay as they were. The lowest of those became CO* + H*, 1.00 eV below the given state, which may be short-lived."]}, "run_times": ["a search for a fragment's layers with the learned potential PET-MAD (180 atoms): 3,117 s on 16 vCPUs (AMD EPYC).", "anneals by molecular dynamics, and relaxations with a learned potential, and not DFT (120 atoms): 111 s on one shared H100.", "relaxations with a learned potential, and not DFT, 2 runs (120 to 123 atoms): 2 s each on one shared H100.", "rev-vdW-DF2 relaxation of a slab in our DFT code, 8 runs (120 to 123 atoms): 376 to 1,893 s each on 16 vCPUs (AMD EPYC, Intel Xeon).", "rev-vdW-DF2 single point on a slab in our DFT code, with a search for lower electronic states, 4 runs (120 to 123 atoms): 217 to 773 s each on 16 vCPUs (AMD EPYC).", "a search for a fragment's poses with the learned potential PET-MAD (103 atoms): 257 s on 16 vCPUs (AMD EPYC).", "a search for a fragment's poses among spectators with the learned potential PET-MAD (123 atoms): 1,131 s on 16 vCPUs (Intel Xeon).", "r²SCAN+rVV10 single point on a slab in our DFT code, with a search for lower electronic states, 2 runs (120 to 123 atoms): 407 to 756 s each on 16 vCPUs (Intel Xeon).", "optB88-vdW single point on a slab in our DFT code, with a search for lower electronic states, 2 runs (120 to 123 atoms): 93 to 198 s each on 16 vCPUs (Intel Xeon).", "RPBE single point on a slab in our DFT code, with a search for lower electronic states, 2 runs (120 to 123 atoms): 87 to 278 s each on 16 vCPUs (AMD EPYC, Intel Xeon).", "rev-vdW-DF2 force constants of an adsorbate by finite differences in our DFT code (123 atoms): 1,125 s on 16 vCPUs (Intel Xeon)."]}